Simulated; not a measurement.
{"formula": "CaPdAgIn", "space_group": "F-43m", "property": "relaxed structure and formation energy", "method": {"name": "r²SCAN", "program": "dft", "known_error": "On alloys and other crystals with few anions or none in our tests, it missed measured formation enthalpies by 0.05 eV per atom and volumes by 1.5% on average. Its competing phases and elements may have used any of our builds. Put on one zero, their energies agreed within 0.13 meV per atom in nine of ten, but about one magnetic run in fifty ended in another state."}, "notes": ["A learned potential took the relaxation's first steps, and DFT finished it. No distortion of lower symmetry was looked for, except any that an order of spins or orbitals brings, so the crystal may be unstable against one.", "The hull is built from a list of measured and predicted phases of these elements, in the same method. Most of those were relaxed by a learned potential and then loosely by DFT, which in a few left the potential's cell as it was.", "In our tests the cohesive energies of 22 transition metals missed by 0.4 eV per atom on average, and a compound carries its elements' errors in proportion.", "The states at the Fermi level are averaged over about 0.1 eV.", "Our list of phases has no other structure of this formula, so none was compared."], "values": {"formation_energy_eV_per_atom": -0.489, "energy_above_hull_meV_per_atom": 89, "cohesive_energy_eV_per_atom": 3.35, "band_gap_eV": 0.0, "states_at_fermi_level_per_eV_per_atom": 0.4, "unenhanced_sommerfeld_coefficient_mJ_per_K2_per_mol_of_atoms": 0.94, "density_g_per_cm3": 7.59, "volume_Å3_per_atom": 20.18, "magnetic_order": "none", "dimensions_of_bonding": 3, "is_polar": false, "nearest_neighbours_Å": {"Ag–In": 2.97, "Ca–Pd": 2.97, "Pd–In": 2.97}, "neighbours": {"Ca": "4 Pd at 2.97 Å, 4 Ag at 2.97 Å and 6 In at 3.43 Å", "Pd": "4 Ca at 2.97 Å, 4 In at 2.97 Å and 6 Ag at 3.43 Å", "Ag": "4 In at 2.97 Å, 4 Ca at 2.97 Å and 6 Pd at 3.43 Å", "In": "4 Pd at 2.97 Å, 4 Ag at 2.97 Å and 6 Ca at 3.43 Å"}, "lowest_mixture_of_other_formulas": [{"formula": "CaPdIn", "space_group": "Pnma", "share_of_atoms": 0.75, "formation_energy_eV_per_atom": -0.771, "structure_is_from": "the Materials Project"}, {"formula": "Ag", "share_of_atoms": 0.25}], "energy_above_that_mixture_meV_per_atom": 89}, "structure": {"cell": {"a": 6.86}, "sites": [["Ca", "4a", 0, 0, 0], ["Pd", "4c", 0.25, 0.25, 0.25], ["Ag", "4d", 0.75, 0.75, 0.75], ["In", "4b", 0.5, 0.5, 0.5]], "relaxed_in": "r²SCAN", "before_relaxation": {"source": "a calculated one from the Alexandria database", "space_group": "F-43m", "cell": {"a": 6.916}, "sites": [["Ca", "4a", 0, 0, 0], ["Pd", "4c", 0.25, 0.25, 0.25], ["Ag", "4d", 0.75, 0.75, 0.75], ["In", "4b", 0.5, 0.5, 0.5]]}}, "notes_on_the_results": {"notes": ["The formation energy is relative to fcc Ca, fcc Pd (ferromagnetic in r²SCAN, unlike the real metal; the moments lower that metal by about 10 meV per Pd atom), fcc Ag and tetragonal In.", "No lower state came from starting with parallel or opposed spins."]}, "run_times": {"relaxation_and_ground_state": ["The learned potential PET-MAD, first guess at the structure, which DFT may not use (4 atoms): 11 s on 4 vCPUs (Intel Xeon).", "r²SCAN single point, 8 runs: from 4 s (4 atoms, 432 k-points, light settings) to 21 s (8 atoms, 256 k-points, spin-polarised, light settings) on 4 vCPUs (AMD EPYC), summing to 77 s.", "r²SCAN relaxation, 2 runs (4 atoms): 7 s (8×8×8 k-mesh, 4 steps) and 21 s (14×14×14 k-mesh, 5 steps) on 4 vCPUs (AMD EPYC).", "r²SCAN single point with band energies (4 atoms, 8×8×8 k-mesh, bands at 108 k-points): 14 s on 4 vCPUs (AMD EPYC).", "Together these used 8.7 vCPU-minutes."]}}